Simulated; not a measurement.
{"formula": "Ba3CoPu2O9", "space_group": "P-3m1", "property": "effective masses", "method": {"name": "r²SCAN+U without spin–orbit coupling or phonons, as the bare bands' conductivity masses, averaged over each edge's carriers at 300 K", "program": "The DFT code and BoltzTraP2 26.3.1"}, "notes": ["A carrier's mass is the harmonic mean over directions.", "The distance to the next band is the least at one k-point, among the states within 0.1 eV of the edge.", "The moments are held in their order, which a real crystal may have lost at 300 K. Another order, even of nearly the same energy, can halve or double a heavy mass.", "Values are capped at 50 mₑ. A heavier mass is only rough, and the interpolation's noise can make it far too light.", "These masses can depend strongly on the U, and with the same U two codes differed by a quarter in one of our tests. Real carriers in such a crystal may hop as small polarons, which are left out.", "In reality an actinide's 5f bands are much changed by spin–orbit coupling and by correlation, which are left out, so the figures for any edge that is made of them are only a rough guide.", "The remaining notes are on the crystal's structure and ground state.", "A partly filled 5f shell has several states in r²SCAN, and a calculation can end in one that is up to 0.1 eV per atom above the lowest, with another gap and another ranking of the magnetic orders.", "r²SCAN puts the filled 5f levels of plutonium too high and the empty ones too low, so the real gap may be much wider than r²SCAN's, as it was by 1.5 to 2 eV in our tests of three dioxides.", "r²SCAN+U can choose the wrong magnetic order, or give one to a crystal that really has none."], "caution": "Some of these results are doubtful; see the notes after them.", "values": {"electron_mass_mₑ": 31, "electron_masses_by_direction_mₑ": {"in the ab plane": 21, "along c": "over 50"}, "electron_density_of_states_mass_mₑ": 24, "effective_density_of_conduction_states_at_300_K_per_cm3": 3e+21, "distance_to_the_next_conduction_band_of_its_spin_eV": 0.0, "hole_mass_mₑ": 9.9, "hole_masses_by_direction_mₑ": {"in the ab plane": 6.7, "along c": "over 50"}, "hole_density_of_states_mass_mₑ": 12, "effective_density_of_valence_states_at_300_K_per_cm3": 9.8e+20, "distance_to_the_next_valence_band_of_its_spin_eV": 0.0}, "structure": {"cell": {"a": 5.985, "c": 7.389}, "sites": [["Ba", "1a", 0, 0, 0], ["Ba", "2d", "1/3", "2/3", 0.3458], ["Co", "1b", 0, 0, 0.5], ["Pu", "2d", "1/3", "2/3", 0.8222], ["O", "3e", 0.5, 0, 0], ["O", "6i", 0.1667, 0.8333, 0.6646]], "relaxed_in": "r²SCAN+U (U = 2.3 eV on Co)", "starting_structure": "a calculated one from the Alexandria database"}, "ground_state": {"method": "r²SCAN+U", "program": "dft", "energy_above_hull_meV_per_atom": 0, "magnetic_order": "antiferromagnetic"}, "notes_on_the_results": {"notes": ["Electrons: 20.9 mₑ in the ab plane and 8500 along c, with a harmonic mean of 31.3. Their density-of-states mass, with all bands and valleys, is 24.3 mₑ. Two bands of one spin meet at the edge, to within 5 meV.", "Holes: 6.74 mₑ in the ab plane and 160 along c, with a harmonic mean of 9.90. Their density-of-states mass, with all bands and valleys, is 11.5 mₑ. At the edge's own wavevector, the next band of its spin lies 0.10 eV lower. Among the states within 0.1 eV of the edge, that vertical distance falls to zero.", "HSE06 leaves no gap, so the real crystal may be a semimetal without these band edges.", "The magnetic cell is twice as large as the crystal's primitive cell. That folds the bands, so the next band can be the same one, brought from another wavevector.", "The remaining notes are on the crystal's structure and ground state.", "The ground state's moments on plutonium are the spins alone, without the orbital moments that spin–orbit coupling brings. The real moments on plutonium, and their order, may be quite different, or they may vanish."], "on_the_method": {"known_error": "We have no test on magnets or on bands as narrow as its electrons' and holes', whose masses depend strongly on the functional and the U, and whose real carriers often hop as small polarons."}}, "run_times": {"this_property": ["r²SCAN+U single point with band energies, 6 runs (30 atoms, 144 k-points, spin-polarised): from 39 s (bands at 18 k-points) to 7.1 min (bands at 320 k-points) on 16 vCPUs (Intel Xeon), summing to 16 min.", "BoltzTraP2, band interpolation and Boltzmann transport (30 atoms, 18 bands, 126 irreducible k-points): 5 s on 4 vCPUs (Intel Xeon).", "Together these used 4.3 vCPU-hours."]}}